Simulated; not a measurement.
{"formula": "Ca2Pd2Hg", "space_group": "Immm", "property": "Bader charges", "method": {"name": "r²SCAN, with Bader's analysis of the density", "program": "our DFT code", "known_error": "In our tests on over 100 crystals, our DFT code's and VASP's mean charges of an element differed by 0.01 e in the median, and by about 0.3 e at most, in perchlorates, where our DFT code's match a calculation with all the electrons."}, "notes": ["A Bader charge is not an oxidation state: in a salt it's usually smaller, and in an alloy it also counts how the atoms share the space.", "Our own script averages the atoms' charges, and gives any maximum of the density on a bond between two like atoms of a non-metal or metalloid to those atoms.", "Electrons between the atoms, as in an electride, count as an atom's unless the density has a maximum there.", "The values leave out spin–orbit coupling."], "structure": {"cell": {"a": 4.511, "b": 5.877, "c": 8.494}, "sites": [["Ca", "4i", 0, 0, 0.298], ["Pd", "4g", 0, 0.2719, 0], ["Hg", "2b", 0, 0.5, 0.5]], "relaxed_in": "r²SCAN", "starting_structure": "a calculated one, made by putting other elements into a structure from the Materials Project or the Crystallography Open Database and relaxing it with the learned potential PET-OMat"}, "values": {"mean_charges_e": {"Ca": 1.37, "Pd": -1.05, "Hg": -0.65}, "mean_basin_volumes_Å3": {"Ca": 14.5, "Pd": 27.3, "Hg": 29.0}}, "ground_state": {"method": "r²SCAN", "program": "our DFT code", "energy_above_hull_meV_per_atom": 0, "magnetic_order": "none"}, "run_times": {"this_property": ["Our DFT code, r²SCAN single point with Bader charges (5 atoms, 864 k-points): 20 s on 4 vCPUs (Intel Xeon)."]}}